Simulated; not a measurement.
{"formula": "Na2CdTiF8", "space_group": "Cmmm", "property": "refractive index and optical absorption", "method": {"name": "r²SCAN by independent particles, moved to HSE06's gap, without excitons, local fields, phonons or spin–orbit coupling", "program": "dft", "known_error": "In our tests on 54 crystals with direct gaps over 1.2 eV, it missed the refractive index measured below the gap by 3% on average, while Abbe numbers were about a quarter too high, and absorption near the edge was often only half the measured."}, "notes": ["The onsets share the error of HSE06's gap. We have no test on such crystals, and in our tests on other compounds of early transition metals HSE06 was usually wider than the measured gap, mostly an edge of absorption, by 0.4 to 1.0 eV.", "Coordinates of k are in the reciprocal axes of the conventional cell.", "The remaining notes are on the crystal's structure and ground state.", "The gap of a halide in r²SCAN is typically 25 to 35% too narrow, by our tests."], "structure": {"cell": {"a": 6.906, "b": 7.12, "c": 6.835}, "sites": [["Na", "4k", 0, 0, 0.2515], ["Cd", "2b", 0.5, 0, 0], ["Ti", "2c", 0.5, 0, 0.5], ["F", "4g", 0.203, 0, 0], ["F", "4h", 0.2304, 0, 0.5], ["F", "8n", 0, 0.3191, 0.2987]], "relaxed_in": "r²SCAN", "starting_structure": "a calculated one from the Alexandria database"}, "values": {"refractive_index_at_long_wavelengths": 1.49, "electronic_permittivity": 2.22, "refractive_index_at_589_nm": 1.5, "refractive_index_at_589_nm_by_polarisation": {"along a": 1.52, "along b": 1.47, "along c": 1.52}, "birefringence_at_long_wavelengths": 0.05, "birefringence_at_589_nm": 0.053, "abbe_number": 49, "onset_of_direct_absorption_at_1_per_μm_eV": 5.6, "onset_above_band_gap_eV": 0.11, "onset_of_direct_absorption_at_10_per_μm_eV": 7.29, "direct_absorption_at_589_nm_per_μm": 0, "efficiency_of_an_ideal_solar_cell_0.5_μm_thick_by_direct_absorption_percent": 0.0}, "ground_state": {"method": "r²SCAN", "program": "dft", "energy_above_hull_meV_per_atom": 62, "magnetic_order": "none"}, "notes_on_the_results": {"notes": ["Every transition is moved up by 1.55 eV, which makes the least direct gap 5.60 eV, as in HSE06. The band gap in HSE06 is 5.49 eV, and without phonons nothing is absorbed between the two.", "The transition across r²SCAN's least direct gap, at the zone-boundary point k = (0.5, 0.5, 0.5), is weak: its Kane energy 2|p|²/m is 0.30 eV, as a mean over polarisations (0.00 along a, 0.00 along b and 0.90 along c). No transition at that point up to 3.0 eV higher has a mean Kane energy of 1 eV.", "Some polarisation reaches 1 per μm at 5.60 eV, and at 6.24 eV all of them do, a spread of 0.65 eV. By axis, it is first reached at 5.83 eV along a, 6.24 eV along b and 5.60 eV along c.", "Up to 13 eV, the mean ε₂, smoothed by 0.1 eV, has 5 peaks, of which the lowest in energy and the most prominent are 0.47 at 5.8 eV, 3.3 at 7.7 eV, 1.7 at 8.7 eV and 2.9 at 10.9 eV."]}, "run_times": {"this_property": ["HSE06 single point (12 atoms, 32 k-points): 8 s on 16 vCPUs (AMD EPYC).", "r²SCAN single point with independent-particle optics (12 atoms, 96 k-points, 48-point k-mesh for the optics, 95 bands, k·p interpolation between the k-points): 60 s on 4 vCPUs (Intel Xeon).", "r²SCAN single point with independent-particle optics (12 atoms, 96 k-points, 1 k-point for the optics, 27 empty bands): 10 s on 4 vCPUs (AMD EPYC).", "Together these used 6.8 vCPU-minutes."]}}